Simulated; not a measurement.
{"formula": "LaY2Cu4Ga2", "space_group": "C2/m", "property": "orbital make-up of the electronic states", "method": {"name": "r²SCAN, with Löwdin's projections of the states", "program": "our DFT code", "known_error": "In our tests on 61 crystals, our DFT code and VASP agreed within 0.05 eV on a centre and 1 point on a share nine times in ten, but another choice of orbitals often changes a share by 10 to 60% of itself, and typically moves a centre by 0.1 eV, or by 0.3 for an early metal's d and 0.7 for a metal's p."}, "notes": ["Our DFT code projects the states on free atoms' orbitals, made orthogonal by Löwdin's method, and our own script averages over energy, so counts and shares are approximate.", "A shell's centre is the mean energy of the middle 80% of its filled states, over all its element's atoms, and its marks are the means around their 10% and 90% points. Its count includes its share of the bonds, so a formally empty shell has one too.", "Energies are from the Fermi level, and states are counted down to −12 eV, or −17 for La 5d, Y 4d, Ga 4s and Ga 4p. A shell may have gaps between its marks, so its centre is a mean and needn't be a level. Weight in a distant band can pull a mark far out, and the centre too.", "Densities of states are of both spins, and are converged to about 5%, except beside narrow peaks and in dips. Those at the Fermi level are averaged over about 0.1 eV, so beside a steep edge they take in its tail.", "The rest of the states lies in shells that aren't named, such as most elements' outer s, or in no orbital, as between the atoms. Most metals' empty p shells aren't projected on, so their neighbours' counts and shares take in part of that weight.", "The d shells of La and Y are wide enough to take in part of the neighbours' states, so their weight in the filled states and at the Fermi level can be too high.", "The f shell of La is empty in the free atom, so its count is mixed in from other states, and its weight in the filled states and at the Fermi level depends much on the projection."], "structure": {"cell": {"a": 10.276, "b": 4.168, "c": 8.305, "beta": 99.87}, "sites": [["La", "2a", 0, 0, 0], ["Y", "4i", 0.3762, 0, 0.6183], ["Cu", "4i", 0.084, 0, 0.6319], ["Cu", "4i", 0.27, 0, 0.9205], ["Ga", "4i", 0.3149, 0, 0.2335]], "relaxed_in": "r²SCAN", "starting_structure": "a calculated one from the Open Quantum Materials Database"}, "values": {"filled_shells": {"La 5d": {"electrons_per_atom": 2.3, "centre_eV": -1.98, "lower_mark_eV": -5.7, "upper_mark_eV": -0.2}, "La 4f": {"electrons_per_atom": 0.2, "centre_eV": -1.85, "lower_mark_eV": -4.2, "upper_mark_eV": -0.2}, "Y 4d": {"electrons_per_atom": 2.0, "centre_eV": -2.01, "lower_mark_eV": -5.3, "upper_mark_eV": -0.2}, "Cu 3d": {"electrons_per_atom": 9.7, "centre_eV": -3.35, "lower_mark_eV": -4.0, "upper_mark_eV": -2.5}, "Ga 4s": {"electrons_per_atom": 1.2, "centre_eV": -6.72, "lower_mark_eV": -8.2, "upper_mark_eV": -2.3}, "Ga 4p": {"electrons_per_atom": 2.8, "centre_eV": -2.38, "lower_mark_eV": -5.0, "upper_mark_eV": -0.4}}, "states_at_the_fermi_level_per_eV_per_atom": 0.73, "mean_states_per_eV_per_atom_in_ranges_from_the_fermi_level": {"−1.5 to 0 eV": 0.57, "−0.3 to 0 eV": 0.7, "0 to 0.3 eV": 0.6, "0 to 1.5 eV": 0.68}, "shares_at_the_fermi_level_percent": {"Y 4d": 35, "La 5d": 22, "Ga 4p": 21, "Cu 3d": 8, "La 4f": 2, "Ga 4s": 1, "the rest": 12}, "states_at_the_fermi_level_per_eV_per_atom_of_its_element": {"La 5d": 1.46, "La 4f": 0.1, "Y 4d": 1.13, "Cu 3d": 0.13, "Ga 4s": 0.027, "Ga 4p": 0.68}}, "ground_state": {"method": "r²SCAN", "program": "our DFT code", "energy_above_hull_meV_per_atom": 51, "magnetic_order": "none"}, "notes_on_the_results": {"notes": ["Within 1.5 eV of the Fermi level the density of states, per eV and atom and averaged over about 0.1 eV, is highest (0.92) at +0.65 eV. Within 1.5 eV of the Fermi level it is lowest (0.43) at the lower end of that range."]}, "run_times": {"this_property": ["Our DFT code, r²SCAN single point with density of states (9 atoms, 405 k-points, 2,312-point k-mesh for the density of states): 59 s on 16 vCPUs (AMD EPYC)."]}}